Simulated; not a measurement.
{"formula": "C16H13N3O3", "space_group": "R3", "property": "band gap", "method": {"name": "HSE06, without phonons or spin–orbit coupling, but for the values that name the coupling", "program": "dft", "known_error": ""}, "notes": ["HSE06's band edges were sought on its k-mesh, at points where the ground state's bands lie at or near their edges, and where its own levels pointed to a narrower gap. So a place that symmetry doesn't fix is usually taken from those bands, and is only rough.", "Coordinates of k are in the reciprocal axes of the conventional cell."], "values": {"band_gap_eV": 3.81, "gap_type": "direct", "valence_top_at": "near k = (0.03, 0.97, 0)", "conduction_bottom_at": "near k = (0.03, 0.97, 0)", "least_direct_gap_eV": 3.81, "band_gap_with_spin_orbit_eV": 3.81}, "structure": {"cell": {"a": 15.307, "c": 5.016}, "sites": [["C", "3a", 0, 0, 0], ["C", "9b", 0.0026, 0.8704, 0.7122], ["C", "9b", 0.0287, 0.542, 0.4613], ["C", "9b", 0.0417, 0.8104, 0.6483], ["C", "9b", 0.0493, 0.1744, 0.0728], ["C", "9b", 0.0558, 0.5018, 0.6668], ["H", "3a", 0, 0, 0.2168], ["H", "9b", -0.0001, 0.4378, 0.7792], ["H", "9b", 0.0094, 0.7579, 0.4845], ["H", "9b", 0.1323, 0.0724, 0.604], ["H", "9b", 0.158, 0.7741, 0.7448], ["O", "9b", 0.156, 0.0141, 0.2535], ["N", "9b", 0.0425, 0.9379, 0.9162]], "relaxed_in": "r²SCAN+rVV10", "starting_structure": "a measured one from the Crystallography Open Database"}, "ground_state": {"method": "r²SCAN+rVV10", "program": "dft", "energy_above_hull_meV_per_atom": 235, "band_gap_eV": 3.01, "magnetic_order": "none"}, "notes_on_the_results": {"notes": ["The valence bands are as high at a point near k = (0.95, 0.02, 0.1), to within 0.01 eV.", "Spin–orbit coupling doesn't change the gap in r²SCAN on this structure, and so is taken not to change HSE06's."]}, "run_times": {"this_property": ["HSE06 single point with band energies (35 atoms, 16 k-points, bands at 3 k-points): 24 s on 16 vCPUs (AMD EPYC).", "r²SCAN single point (35 atoms, 32 k-points): 8 s on 4 vCPUs (Intel Xeon).", "r²SCAN single point (35 atoms, 128 k-points): 5 s on 16 vCPUs (AMD EPYC).", "r²SCAN single point with band energies, 3 runs (35 atoms, 32 k-points): from 12 s (bands at 57 k-points) to 17 s (bands at 59 k-points) on 16 vCPUs, summing to 43 s.", "r²SCAN+SOC single point with band energies (35 atoms, 32 k-points, with a search for the band edges over many further k-points): 52 s on 16 vCPUs (Intel Xeon).", "Together these used 34 vCPU-minutes.", "Of these, the runs added for a study of the band edges with spin–orbit coupling (methods run: r²SCAN, r²SCAN+SOC) used 27 vCPU-minutes.", "A calculation may also rest on runs that weren't added for it."]}}